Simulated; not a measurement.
{"formula": "LaCoIn2Te", "space_group": "P4/mmm", "property": "electric field gradients and quadrupole couplings", "method": {"name": "r²SCAN+rVV10", "program": "dft", "known_error": "In our tests on 74 crystals, 83 quadrupole couplings of various elements lay typically 10% from the measured ones, and within 25% four times in five, though small ones can be far off."}, "notes": ["The gradients are for atoms at rest. Vzz is the tensor's principal value of largest size. A coupling is the size of eQVzz/h, for the isotope's tabulated quadrupole moment Q (Stone, IAEA, INDC(NDS)-0833, 2021).", "Spin–orbit coupling is left out, which can move the gradients at and beside In and Te. In our tests it moved some heavy elements' by next to nothing, and Bi's in Bi₂Se₃ by over half.", "The remaining notes are on the crystal's structure and ground state.", "r²SCAN puts the magnetic metals Cr, Fe and Co too low in energy beside many of their compounds, so this crystal's energy above the hull may be too high."], "caution": "Some of these results are doubtful; see the notes after them.", "structure": {"cell": {"a": 4.969, "c": 5.098}, "sites": [["La", "1a", 0, 0, 0], ["Co", "1b", 0, 0, 0.5], ["In", "2e", 0, 0.5, 0.5], ["Te", "1c", 0.5, 0.5, 0]], "relaxed_in": "r²SCAN+rVV10", "starting_structure": "a calculated one from the Alexandria database"}, "values": {"sites": {"La": {"Vzz_1e21_V_per_m2": 10.4, "asymmetry": 0.0, "isotope": "139La", "quadrupole_coupling_size_MHz": 51.9, "highest_NQR_line_MHz": 11.1}, "Co": {"Vzz_1e21_V_per_m2": 13.5, "asymmetry": 0.0, "isotope": "59Co", "quadrupole_coupling_size_MHz": 137, "highest_NQR_line_MHz": 29.4}, "In": {"Vzz_1e21_V_per_m2": -44.1, "asymmetry": 0.0, "Vzz_axis": "at right angles to c (towards a neighbouring Co)", "isotope": "115In", "quadrupole_coupling_size_MHz": 824, "highest_NQR_line_MHz": 137}, "Te": {"Vzz_1e21_V_per_m2": -7.38, "asymmetry": 0.0}}}, "ground_state": {"method": "r²SCAN+rVV10", "program": "dft", "energy_above_hull_meV_per_atom": 148, "magnetic_order": "none"}, "notes_on_the_results": {"notes": ["Among the atoms of In, Vzz lies along 2 different directions.", "By Löwdin's projections, In's p orbital along the axis of Vzz holds 0.90 electrons, and the two across it 0.47 each on average. These counts move charge from anions to cations, so they compare only between sites with like neighbours, and to about 0.03 electron. In our tests such counts followed large changes of a gradient, but not always those of about 10%.", "At La, Co and Te, a coarser mesh of k-points may change the gradient by up to a quarter, or by 0.04 × 10²¹ V/m² where it is small."]}, "run_times": {"this_property": ["r²SCAN+rVV10 single point with electric field gradients (5 atoms, 3,136 k-points): 17 s on 16 vCPUs (AMD EPYC).", "r²SCAN+rVV10 single point with electric field gradients (5 atoms, 1,458 k-points): 22 s on 4 vCPUs (AMD EPYC).", "r²SCAN+rVV10 single point (5 atoms, 686 k-points): 18 s on 4 vCPUs (AMD EPYC).", "Together these used 7.2 vCPU-minutes."]}}